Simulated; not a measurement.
{"formula": "BaAgSb", "space_group": "P6_3/mmc", "property": "point defect", "of": {"defect": "C on Sb's site"}, "method": {"name": "r²SCAN+rVV10 supercell at one k-point, searched from several starting structures in PBEsol, corrected for its size, and set against HSE06's band edges", "program": "VASP 6.6.1, with our DFT code for the band edges and the permittivity, and pydefect 0.10.1 for the correction", "known_error": "Twenty-four acceptors' levels were 0.26 eV from measured ones on average, and mostly too deep; formation energies were 0.5 eV off for Schottky and Frenkel pairs, nearly all in halides, and a like calculation of neutral oxygen vacancies was 0.8 eV off."}, "notes": ["Charges from +1 to −1 were calculated, in a supercell of 48 atoms whose images lie 9.7 Å apart. There, at one mean-value k-point, away from Γ, VASP relaxed ten defect structures with PBEsol, and then, with r²SCAN+rVV10, the best at each charge that the defect held. A relaxation stops, often at its first step in the second functional, once it is predicted to gain under 4 meV more in the first or 8 meV in the second, and that gain is counted. One that runs out of steps may have up to 50 meV left. The size correction (after Kumagai and Oba) uses a static permittivity of 19 to 20 by axis.", "Only the nearest neighbours are listed, so longer bonds may be left out.", "The remaining notes are on the crystal's structure and ground state.", "With spin–orbit coupling a gap in r²SCAN+rVV10 is usually too narrow, so it needn't be nearer the real one than the gap without."], "caution": "The crystal's structure or ground state is in some doubt; see the notes after the results.", "structure": {"cell": {"a": 4.843, "c": 9.202}, "sites": [["Ba", "2a", 0, 0, 0], ["Ag", "2c", "1/3", "2/3", 0.25], ["Sb", "2d", "1/3", "2/3", 0.75]], "relaxed_in": "r²SCAN+rVV10", "starting_structure": "a calculated one from the Materials Project"}, "values": {"host_band_gap_eV": 0.51, "stable_charges": [0, -1], "transition_levels": [{"charges": "0/-1", "above_valence_band_eV": 0.01, "below_conduction_band_eV": 0.5, "kind": "shallow acceptor"}], "formation_energy_with_fermi_level_at_valence_band_top_eV": {"+1": 4.46, "0": 3.82, "-1": 3.83}, "formation_energy_with_fermi_level_in_mid_gap_eV": 3.58, "growth_for_these_energies": {"favours_the_defect": "most", "chemical_potentials_from_elements_at_0_K_eV": {"C": -0.03, "Sb": -1.83}, "in_equilibrium_with": ["elemental Ag", "solid BaC₆ from the Materials Project", "solid Ba₃Sb₂ from our own calculations"]}}, "ground_state": {"method": "r²SCAN+rVV10", "program": "our DFT code", "energy_above_hull_meV_per_atom": 0, "magnetic_order": "none"}, "notes_on_the_results": {"notes": ["Aligned by the mean electrostatic potential, HSE06's valence-band top lies 0.17 eV below r²SCAN+rVV10's, and its conduction-band bottom 0.15 eV above r²SCAN+rVV10's, whose gap is 0.18 eV with the supercell's settings. These values leave out spin–orbit coupling, which narrows the ground state's gap by 0.16 eV. Unless it is said below, a deep level stays put while those edges move, so its depth changes by that edge's shift.", "The level (0/−1) is shallow: no deeper state of its hole was found by a search that began in PBEsol, and a hydrogen-like model with a calculated band mass of 0.16 free-electron masses binds it by under 0.01 eV. No positive state was found to be stable in the gap (though the crossing (+1/−1) lies only 0.32 eV inside the valence band).", "At a charge of −1, it has 3 Ag at 2.24 Å and 4 Ba at 3.08 to 3.81 Å, where Sb had 3 Ag at 2.80 Å and 6 Ba at 3.62 Å (of which 2 Ba are now 3.94 to 3.97 Å away), and lies 0.5 Å off the site.", "At a charge of +1 it or the atoms near it can rearrange, but the best such structure that was found misses being stable by 0.64 eV where it comes nearest: it has 2 Ag at 2.08 Å and 2 Ba at 3.09 Å, where Sb had 3 Ag at 2.80 Å and 6 Ba at 3.62 Å (of which 4 Ba are now 3.92 to 4.00 Å away and 1 Ag is now 4.03 Å away), and lies 0.8 Å off the site.", "The remaining notes are on the crystal's structure and ground state.", "In r²SCAN+rVV10, a gap as narrow as this crystal's is often half the real one, or less."]}, "run_times": {"this_property": ["Our DFT code, r²SCAN single point, 2 runs (6 atoms): 6 s (75 k-points) and 8 s (256 k-points) on 4 vCPUs (AMD EPYC).", "Our DFT code, r²SCAN single point with band energies, 4 runs (6 atoms): from 5 s (144 k-points, bands at 4 k-points) to 11 s (196 k-points, bands at 84 k-points) on 4 vCPUs (AMD EPYC), summing to 30 s.", "Our DFT code, HSE06 single point (6 atoms, 108 k-points): 20 s on 16 vCPUs (AMD EPYC).", "Our DFT code, r²SCAN DFPT Γ-point phonons, permittivity and Born charges with their ground state (6 atoms, 196 k-points, 726-point k-mesh for the density and further k-points of its own for the field's response): 65 s on 16 vCPUs (AMD EPYC).", "pydefect, finite-size charge corrections, 15 runs: 2 to 5 s each on 4 vCPUs, summing to 43 s.", "Its runs, timed or not, include those on the perfect crystal, and any on an element, but not those behind its hull of competing phases."]}}